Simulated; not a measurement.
{"formula": "(NH4)2PtBr6", "space_group": "Fm-3m", "property": "relaxed structure and formation energy", "method": {"name": "r²SCAN+rVV10", "program": "dft", "known_error": "On molecular and organic crystals with hydrogen in our tests, none with a Hubbard U, it put 14 formation energies 0.1 eV per atom below their measured enthalpies, and made volumes 5% too small, on average. Its competing phases and elements may have used any of our builds. Put on one zero, their energies agreed within 0.13 meV per atom in nine of ten, but about one magnetic run in fifty ended in another state."}, "notes": ["A learned potential took the relaxation's first steps, and DFT finished it. No distortion of lower symmetry was looked for, except any that an order of spins or orbitals brings, so the crystal may be unstable against one.", "The values with spin–orbit coupling rest on a further run, with no atom moved. All the others leave it out.", "The hull is built from a list of measured and predicted phases of these elements, in the same method. Most of those were relaxed by a learned potential and then loosely by DFT, which in a few left the potential's cell as it was.", "In our tests the cohesive energies of 22 transition metals missed by 0.4 eV per atom on average, and a compound carries its elements' errors in proportion.", "The formation energy leaves out zero-point energy, which matters with so much hydrogen, and in our tests those of compounds rich in N–H bonds lay 0.06 to 0.19 eV per atom below their measured enthalpies.", "The cohesive energy is relative to free atoms, and not to free molecules.", "Our list of phases has no other structure of this formula, so none was compared."], "caution": "Some of these results are doubtful; see the notes after them.", "structure": {"cell": {"a": 10.265}, "sites": [["N", "8c", 0.25, 0.25, 0.25], ["H", "32f", 0.3077, 0.3077, 0.3077], ["Pt", "4a", 0, 0, 0], ["Br", "24e", 0.2417, 0, 0]], "relaxed_in": "r²SCAN+rVV10", "before_relaxation": {"source": "a calculated one, made by putting other elements into a structure from the Materials Project or the Crystallography Open Database and relaxing it with the learned potential PET-OMat", "space_group": "Fm-3m", "cell": {"a": 10.533}, "sites": [["N", "8c", 0.25, 0.25, 0.25], ["H", "32f", 0.3066, 0.3066, 0.3066], ["Pt", "4a", 0, 0, 0], ["Br", "24e", 0.2372, 0, 0]]}}, "values": {"formation_energy_eV_per_atom": -0.554, "energy_above_hull_meV_per_atom": 0, "cohesive_energy_eV_per_atom": 3.1, "band_gap_eV": 1.18, "gap_is_direct": false, "least_direct_gap_eV": 1.21, "density_g_per_cm3": 4.36, "volume_Å3_per_atom": 15.91, "magnetic_order": "none", "formation_energy_with_spin_orbit_eV_per_atom": -0.552, "band_gap_with_spin_orbit_eV": 1.14, "least_direct_gap_with_spin_orbit_eV": 1.23, "dimensions_of_bonding": 0, "is_polar": false, "nearest_neighbours_Å": {"N–H": 1.03, "Pt–Br": 2.48}, "neighbours": {"N": "4 H at 1.03 Å", "H": "1 N at 1.03 Å, facing 3 Br at 2.87 Å (N–H···Br 131°)", "Pt": "6 Br at 2.48 Å [PtBr₆ octahedron]", "Br": "1 Pt at 2.48 Å"}, "lowest_mixture_of_other_formulas": [{"formula": "NH4Br", "space_group": "P-43m", "share_of_atoms": 0.706, "formation_energy_eV_per_atom": -0.6, "structure_is_from": "the Materials Project"}, {"formula": "PtBr4", "space_group": "Pbca", "share_of_atoms": 0.294, "formation_energy_eV_per_atom": -0.318, "structure_is_by_analogy": true}], "energy_above_that_mixture_meV_per_atom": -37}, "measured": ["Measured: density 4.265 g/cm³ (cubic, 298 K).", "Measured: density 4.26 g/cm³ (cubic, 297 K).", "Measured: density 4.265 g/cm³ (297 K)."], "notes_on_the_results": {"notes": ["The strongest bonds, judged by their lengths, form separate PtBr₆ and NH₄ groups, and the shortest contact between those is H–Br at 2.87 Å. Between atoms other than H it is N–Br at 3.63 Å.", "The formation energy is relative to N₂ molecules, H₂ molecules, fcc Pt and solid Br₂.", "The relaxed crystal is itself among the listed phases, one built by analogy with a form of N₂H₈PtCl₆.", "No moments survive from a start with parallel spins.", "The band gap is indirect, from Γ to X. The least direct gap lies at X.", "In our tests on crystals of molecules, so narrow a gap in r²SCAN+rVV10 was typically 25 to 40% narrower than HSE06's."]}, "run_times": {"relaxation_and_ground_state": ["r²SCAN+rVV10 single point, 2 runs (17 atoms): 6 s (3×3×3 k-mesh) and 9 s (4×4×4 k-mesh, spin-polarised) on 4 vCPUs (Intel Xeon).", "r²SCAN+rVV10 relaxation (17 atoms, 4×4×4 k-mesh, 6 steps): 17 s on 4 vCPUs (Intel Xeon 6975P-C).", "r²SCAN+rVV10 relaxation (17 atoms, 5×5×5 k-mesh, 2 steps): 9 s on 16 vCPUs (AMD EPYC).", "r²SCAN+rVV10 single point with band energies, 2 runs (17 atoms, 4×4×4 k-mesh): 10 s (bands at 21 k-points) and 11 s (bands at 5 k-points) on 4 vCPUs (Intel Xeon).", "r²SCAN+rVV10+SOC single point with band energies (17 atoms, 3×3×3 k-mesh, bands at 7 k-points): 16 s on 4 vCPUs (Intel Xeon Platinum 8375C).", "Together these used 7.0 vCPU-minutes."]}}